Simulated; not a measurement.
{"formula": "La6RhAu2", "space_group": "P2_1/c", "property": "magnetic ground state among collinear orders", "method": {"name": "r²SCAN", "program": "dft", "known_error": "On metals with no moment on V to Ni or in an f shell in our tests, it told rightly whether a magnet has a net moment or is an antiferromagnet in 4 of 7, gave moments to 7 of 18 that have no magnetic order, and made weak magnets' moments several times too large. Its competing phases and elements may have used any of our builds. Put on one zero, their energies agreed within 0.13 meV per atom in nine of ten, but about one magnetic run in fifty ended in another state."}, "notes": ["The moments are spins alone, and a site's is that within a sphere whose radius is about 0.4 of its atom's shortest bond.", "A label such as La2 counts that element's sites, in the structure's order.", "The values with spin–orbit coupling rest on a further run, with no atom moved and the spins started along c. All the others leave it out."], "caution": "Some of these results are doubtful; see the notes after them.", "structure": {"cell": {"a": 7.121, "b": 7.597, "c": 12.455, "beta": 120.36}, "sites": [["La", "4e", 0.1098, 0.0337, 0.2546], ["La", "4e", 0.2453, 0.6806, 0.0693], ["La", "4e", 0.3744, 0.1937, 0.0629], ["Rh", "2a", 0, 0, 0], ["Au", "4e", 0.3253, 0.1044, 0.7729]], "relaxed_in": "r²SCAN", "starting_structure": "a calculated one from the Alexandria database"}, "values": {"magnetic_order": "ferromagnetic", "kind_of_order_is_decided_in_this_method": false, "net_moment_μB_per_formula_unit": 0.54, "magnetisation_T": 0.022, "site_moments_μB": {"La2": 0.03}, "spin_polarisation_at_fermi_level_percent": -1, "with_spin_orbit": {"net_spin_moment_μB_per_formula_unit": 0.61}, "without_it_on_the_same_k_points": {"net_spin_moment_μB_per_formula_unit": 0.6}, "list_of_orders": [{"order": "parallel spins", "energy_meV_per_magnetic_atom": 0}, {"order": "no moments", "energy_meV_per_magnetic_atom": 2.3}]}, "ground_state": {"method": "r²SCAN", "program": "dft", "energy_above_hull_meV_per_atom": 40}, "notes_on_the_results": {"notes": ["By their coarse meshes of k-points, the list's energies can be several meV off.", "The polarisation is averaged over about 0.1 eV, and is negative since it favours the minority spin.", "The magnetic order is undecided, since the lowest states are too close to rank with confidence. One of them has no moments, and the values are for another. DFT often gives a metal weak moments that the real one lacks, so this one's may not be real.", "No state is clearly lower than this one, of those found from 11 collinear starts. The list's distances and energies, per magnetic atom, are from rougher runs with fewer k-points, on the structure relaxed from parallel spins. With the full k-points, and relaxed only where that promised a gain, the best other state lies 1.8 meV per magnetic atom higher. Most of the moment lies outside the spheres of the atoms that count as magnetic, so these energies aren't couplings between those atoms' spins. One rougher run, whose opposed spins are slight within the atomic spheres, ended 0.8 meV per magnetic atom below parallel spins, and isn't counted among the other states. The atoms that count as magnetic here are 2/3 of the La."]}}